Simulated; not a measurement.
{"formula": "Ag2O", "space_group": "Pn-3m", "property": "spin–orbit splittings at the band edges", "method": {"name": "r²SCAN with spin–orbit coupling", "program": "dft", "known_error": "In our tests on 11 semiconductors with no atom heavier than tellurium, r²SCAN's split-off energies were typically 5% under the measured ones (in Carrier and Wei, arXiv:cond-mat/0403409), while its gaps are usually too narrow, and its spin splittings have had only one test against measurement (Sakano et al., arXiv:1205.3005)."}, "notes": ["The bands, and so the gap, were made self-consistent with spin–orbit coupling, with no atom moved.", "The crystal has an inversion, which with time reversal keeps every level twofold, so no band's spins are split.", "The remaining notes are on the crystal's structure and ground state.", "r²SCAN puts Cu's and Ag's filled d levels too high, so such a compound's gap is typically 0.8 to 1.5 eV too narrow, and can close."], "caution": "Some of these results are doubtful; see the notes after them.", "structure": {"origin_choice": 2, "cell": {"a": 4.757}, "sites": [["Ag", "4b", 0, 0, 0], ["O", "2a", 0.25, 0.25, 0.25]], "relaxed_in": "r²SCAN", "starting_structure": "a measured one from the Crystallography Open Database"}, "values": {"r²SCAN_gap_without_the_coupling_eV": 0.24, "r²SCAN_gap_with_the_coupling_eV": 0.1, "valence_top_at": "Γ", "conduction_bottom_at": "Γ", "valence_spin_splitting_meV": 0, "valence_spin_splitting_coefficient_α_eV_Å": 0, "conduction_spin_splitting_meV": 0, "conduction_spin_splitting_coefficient_α_eV_Å": 0}, "measured": ["Measured: band gap 1.2 eV (approximate value).", "Measured: band gap 1.4 eV (direct, approximate).", "Measured: band gap 1.2 eV (300 K)."], "ground_state": {"method": "r²SCAN", "program": "dft", "energy_above_hull_meV_per_atom": 0, "magnetic_order": "none"}, "notes_on_the_results": {"notes": ["In so narrow a gap the coupling may have inverted the bands, which this calculation doesn't check.", "Without the coupling, the valence edge at Γ is a threefold level. With it, the second pair of levels there lies 210 meV lower than the first, and the third 210 meV lower. The closest fit to one threefold level has a split-off energy of 210 meV, with the reverse of the coupling's sign in p orbitals. That doesn't count as a value, since the coupling may have carried the level past the other edge.", "Without the coupling, the conduction edge isn't a threefold level that lies clear of the other bands, so it gets no split-off energy."]}, "run_times": {"this_property": ["r²SCAN+SOC single point with band energies (6 atoms, 128 k-points, with a search for the band edges): 14 s on 16 vCPUs (Intel Xeon)."]}}